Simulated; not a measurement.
{"material": "amorphous Hf₀.₇Y₀.₃O₁.₃₅N₀.₃₄ on GaN", "family": "amorphous insulators on GaN and silicon carbide", "design": {"channel": "GaN", "host": "Hf", "guest": "Y", "share": 0.3, "nitrogen": 0.2}, "what": "one periodic stack of amorphous Hf₀.₇Y₀.₃O₁.₃₅N₀.₃₄ and GaN(0001), with two interfaces", "formula": "Ga120Hf28Y12H18N136O59", "method": "Quenched from the melt with the learned potential PET-MAD, and partly relaxed in r²SCAN with the channel's inner planes held. The barriers use this stack's line-up, HSE06 edges for the channel, and dielectric-dependent PBE0 edges for the vibrating glass. The channel is two mirrored halves, whose backs are capped with hydrogen and face each other across a gap.", "check_against_measurements": {"summary": "Barriers for holes were compared with 18 photoemission values from three groups, mostly of simple oxides on GaN. A change of insulator within one group's values was 0.63 eV off, against 1.03 eV for predicting no change, but among the metal oxides alone it was hardly better than predicting no change. Barriers for electrons failed the same check (1.6 eV off, no better than no change), and oxynitrides, the interface's own dipole and the other properties are unchecked.", "properties": {"barrier for holes": {"bar": "missed, with an error in a change of 0.63 eV, where 0.5 was allowed and predicting no change gives 1.03", "least_change_taken_as_resolved": "0.65 eV"}}, "failed": {"barrier for electrons": "an error in a change of 1.63 eV, against a bar of 0.50 and 1.60 for predicting no change"}}, "known_limit": "Against 12 measured cases on GaN and SiC, ten of this method's conduction edges were within about 0.8 eV, as often high as low. MgO's was about 3 eV too low, and that of an oxide of Al and Ti 1.5 eV too high. So a change in the barrier for electrons between insulators was no better than predicting none.", "caveats": ["By our own rule, a cell is partly crystallised if its cations' strongest Bragg peak is over half a perfect crystal's. Glassy ones have 0.15 to 0.4 of it, and some lie between.", "The hybrid's gaps of these glasses can miss those of real films by about 2 eV either way. Silica's is 9.9 eV against a measured 8.9 (Afanas'ev and Stesmans, 2000), and MgO's barriers on GaN are 2.3 eV for holes and 0.1 for electrons, against a measured 1.2 and 2.8 (Supardan and colleagues, 2019)."], "against_photoemission": "This very pair wasn't compared. In the check's HfO₂ on GaN, the barrier for holes is 0.31 eV above the median of 2 series of measurements (whose values span 1.3 eV). Nitrogen moves the valence edge, and this design may miss by another amount.", "quench_ps": 13.8, "partly_crystallised": false, "strongest_bragg_peak_of_the_cations": 0.232, "barriers_ev": {"electrons": 1.067, "holes": 0.421}, "r2scan_gap_at_one_k_point_ev": 1.488, "largest_force_left_ev_angstrom": 0.087, "structure_from_learned_potential": {"lattice_angstrom": [[9.567, 5.524, 0.0], [-9.567, 5.524, 0.0], [0.0, 0.0, 44.807]], "sites_fractional": [["Ga", 0.9999, 0.4964, 0.6261], ["Ga", 0.168, 0.8322, 0.6225], ["Ga", 0.0026, 0.9996, 0.624], ["Ga", 0.1719, 0.3348, 0.6252], ["Ga", 0.3378, 0.6664, 0.6267], ["Ga", 0.3349, 0.1665, 0.6293], ["Ga", 0.5009, 0.4979, 0.626], ["Ga", 0.6639, 0.8277, 0.626], ["Ga", 0.5, 0.9984, 0.6298], ["Ga", 0.6685, 0.3324, 0.6257], ["Ga", 0.8353, 0.6676, 0.628], ["Ga", 0.8336, 0.1616, 0.6264], ["N", 0.1675, 0.6626, 0.6113], ["N", 0.3375, 0.0032, 0.6124], ["N", 0.1714, 0.1672, 0.6119], ["N", 0.3373, 0.5002, 0.6113], ["N", 0.5035, 0.8368, 0.6122], ["N", 0.5007, 0.3307, 0.6128], ["N", 0.6667, 0.6644, 0.6122], ["N", 0.8312, 0.9941, 0.6119], ["N", 0.6678, 0.1651, 0.6131], ["N", 0.8335, 0.4994, 0.6121], ["N", 0.9983, 0.8305, 0.6109], ["N", 0.001, 0.3295, 0.612], ["Ga", 0.167, 0.6655, 0.568], ["Ga", 0.3351, 0.0016, 0.5688], ["Ga", 0.1682, 0.1671, 0.5683], ["Ga", 0.3341, 0.5004, 0.5681], ["Ga", 0.5004, 0.8344, 0.5687], ["Ga", 0.4996, 0.3323, 0.5687], ["Ga", 0.6667, 0.6663, 0.5685], ["Ga", 0.8326, 0.9989, 0.5682], ["Ga", 0.6665, 0.1658, 0.5689], ["Ga", 0.8334, 0.5001, 0.5685], ["Ga", 0.9989, 0.8321, 0.5677], ["Ga", 0.0002, 0.333, 0.5683], ["N", 0.0, 0.5, 0.5539], ["N", 0.1667, 0.8333, 0.5539], ["N", 0.0, 0.0, 0.5539], ["N", 0.1667, 0.3333, 0.5539], ["N", 0.3333, 0.6667, 0.5539], ["N", 0.3333, 0.1667, 0.5539], ["N", 0.5, 0.5, 0.5539], ["N", 0.6667, 0.8333, 0.5539], ["N", 0.5, 0.0, 0.5539], ["N", 0.6667, 0.3333, 0.5539], ["N", 0.8333, 0.6667, 0.5539], ["N", 0.8333, 0.1667, 0.5539], ["Ga", 0.0, 0.5, 0.5103], ["Ga", 0.1667, 0.8333, 0.5103], ["Ga", 0.0, 0.0, 0.5103], ["Ga", 0.1667, 0.3333, 0.5103], ["Ga", 0.3333, 0.6667, 0.5103], ["Ga", 0.3333, 0.1667, 0.5103], ["Ga", 0.5, 0.5, 0.5103], ["Ga", 0.6667, 0.8333, 0.5103], ["Ga", 0.5, 0.0, 0.5103], ["Ga", 0.6667, 0.3333, 0.5103], ["Ga", 0.8333, 0.6667, 0.5103], ["Ga", 0.8333, 0.1667, 0.5103], ["N", 0.1667, 0.6667, 0.496], ["N", 0.3333, 1.0, 0.496], ["N", 0.1667, 0.1667, 0.496], ["N", 0.3333, 0.5, 0.496], ["N", 0.5, 0.8333, 0.496], ["N", 0.5, 0.3333, 0.496], ["N", 0.6667, 0.6667, 0.496], ["N", 0.8333, 1.0, 0.496], ["N", 0.6667, 0.1667, 0.496], ["N", 0.8333, 0.5, 0.496], ["N", 0.0, 0.8333, 0.496], ["N", 1.0, 0.3333, 0.496], ["Ga", 0.1667, 0.6667, 0.4523], ["Ga", 0.3333, 1.0, 0.4523], ["Ga", 0.1667, 0.1667, 0.4523], ["Ga", 0.3333, 0.5, 0.4523], ["Ga", 0.5, 0.8333, 0.4523], ["Ga", 0.5, 0.3333, 0.4523], ["Ga", 0.6667, 0.6667, 0.4523], ["Ga", 0.8333, 1.0, 0.4523], ["Ga", 0.6667, 0.1667, 0.4523], ["Ga", 0.8333, 0.5, 0.4523], ["Ga", 0.0, 0.8333, 0.4523], ["Ga", 1.0, 0.3333, 0.4523], ["N", 0.0, 0.5, 0.438], ["N", 0.1667, 0.8333, 0.438], ["N", 0.0, 0.0, 0.438], ["N", 0.1667, 0.3333, 0.438], ["N", 0.3333, 0.6667, 0.438], ["N", 0.3333, 0.1667, 0.438], ["N", 0.5, 0.5, 0.438], ["N", 0.6667, 0.8333, 0.438], ["N", 0.5, 0.0, 0.438], ["N", 0.6667, 0.3333, 0.438], ["N", 0.8333, 0.6667, 0.438], ["N", 0.8333, 0.1667, 0.438], ["Ga", 0.0, 0.5, 0.3943], ["Ga", 0.1667, 0.8333, 0.3943], ["Ga", 0.0, 0.0, 0.3943], ["Ga", 0.1667, 0.3333, 0.3943], ["Ga", 0.3333, 0.6667, 0.3943], ["Ga", 0.3333, 0.1667, 0.3943], ["Ga", 0.5, 0.5, 0.3943], ["Ga", 0.6667, 0.8333, 0.3943], ["Ga", 0.5, 0.0, 0.3943], ["Ga", 0.6667, 0.3333, 0.3943], ["Ga", 0.8333, 0.6667, 0.3943], ["Ga", 0.8333, 0.1667, 0.3943], ["N", 0.1667, 0.6667, 0.38], ["N", 0.3333, 1.0, 0.38], ["N", 0.1667, 0.1667, 0.38], ["N", 0.3333, 0.5, 0.38], ["N", 0.5, 0.8333, 0.38], ["N", 0.5, 0.3333, 0.38], ["N", 0.6667, 0.6667, 0.38], ["N", 0.8333, 1.0, 0.38], ["N", 0.6667, 0.1667, 0.38], ["N", 0.8333, 0.5, 0.38], ["N", 0.0, 0.8333, 0.38], ["N", 1.0, 0.3333, 0.38], ["H", 0.3333, 1.0, 0.3573], ["H", 0.1667, 0.1667, 0.3573], ["H", 0.3333, 0.5, 0.3573], ["H", 0.5, 0.8333, 0.3573], ["H", 0.6667, 0.6667, 0.3573], ["H", 0.6667, 0.1667, 0.3573], ["H", 0.8333, 0.5, 0.3573], ["H", 0.0, 0.8333, 0.3573], ["H", 1.0, 0.3333, 0.3573], ["Ga", 0.9982, 0.5075, 0.9991], ["Ga", 0.1557, 0.8357, 0.9994], ["Ga", 0.9978, 0.0003, 0.0003], ["Ga", 0.1661, 0.3374, 0.0004], ["Ga", 0.3314, 0.6798, 0.9966], ["Ga", 0.3333, 0.1676, 0.0002], ["Ga", 0.4944, 0.5017, 0.9999], ["Ga", 0.6596, 0.8306, 0.0003], ["Ga", 0.4954, 0.0016, 0.0016], ["Ga", 0.66, 0.3393, 0.0034], ["Ga", 0.8266, 0.6668, 0.9988], ["Ga", 0.8272, 0.1692, 0.0095], ["N", 0.1637, 0.6716, 0.0135], ["N", 0.3269, 0.9983, 0.0141], ["N", 0.165, 0.1681, 0.0141], ["N", 0.3288, 0.5096, 0.013], ["N", 0.4975, 0.8366, 0.0147], ["N", 0.4923, 0.3358, 0.016], ["N", 0.6622, 0.667, 0.0145], ["N", 0.8285, 0.0009, 0.014], ["N", 0.6614, 0.1705, 0.0161], ["N", 0.8318, 0.5034, 0.0148], ["N", 0.99, 0.8324, 0.0149], ["N", 0.9967, 0.3378, 0.0138], ["Ga", 0.1676, 0.6679, 0.0572], ["Ga", 0.3315, 0.9994, 0.0579], ["Ga", 0.167, 0.1668, 0.0578], ["Ga", 0.3337, 0.5026, 0.0571], ["Ga", 0.499, 0.8326, 0.058], ["Ga", 0.4981, 0.3337, 0.0588], ["Ga", 0.6665, 0.666, 0.0578], ["Ga", 0.8328, 0.9976, 0.0589], ["Ga", 0.6639, 0.1669, 0.0599], ["Ga", 0.8343, 0.5016, 0.058], ["Ga", 0.9986, 0.8324, 0.058], ["Ga", 0.0023, 0.3366, 0.0588], ["N", 0.0, 0.5, 0.0722], ["N", 0.1667, 0.8333, 0.0722], ["N", 0.0, 0.0, 0.0722], ["N", 0.1667, 0.3333, 0.0722], ["N", 0.3333, 0.6667, 0.0722], ["N", 0.3333, 0.1667, 0.0722], ["N", 0.5, 0.5, 0.0722], ["N", 0.6667, 0.8333, 0.0722], ["N", 0.5, 0.0, 0.0722], ["N", 0.6667, 0.3333, 0.0722], ["N", 0.8333, 0.6667, 0.0722], ["N", 0.8333, 0.1667, 0.0722], ["Ga", 0.0, 0.5, 0.1159], ["Ga", 0.1667, 0.8333, 0.1159], ["Ga", 0.0, 0.0, 0.1159], ["Ga", 0.1667, 0.3333, 0.1159], ["Ga", 0.3333, 0.6667, 0.1159], ["Ga", 0.3333, 0.1667, 0.1159], ["Ga", 0.5, 0.5, 0.1159], ["Ga", 0.6667, 0.8333, 0.1159], ["Ga", 0.5, 0.0, 0.1159], ["Ga", 0.6667, 0.3333, 0.1159], ["Ga", 0.8333, 0.6667, 0.1159], ["Ga", 0.8333, 0.1667, 0.1159], ["N", 0.1667, 0.6667, 0.1302], ["N", 0.3333, 1.0, 0.1302], ["N", 0.1667, 0.1667, 0.1302], ["N", 0.3333, 0.5, 0.1302], ["N", 0.5, 0.8333, 0.1302], ["N", 0.5, 0.3333, 0.1302], ["N", 0.6667, 0.6667, 0.1302], ["N", 0.8333, 1.0, 0.1302], ["N", 0.6667, 0.1667, 0.1302], ["N", 0.8333, 0.5, 0.1302], ["N", 0.0, 0.8333, 0.1302], ["N", 1.0, 0.3333, 0.1302], ["Ga", 0.1667, 0.6667, 0.1739], ["Ga", 0.3333, 1.0, 0.1739], ["Ga", 0.1667, 0.1667, 0.1739], ["Ga", 0.3333, 0.5, 0.1739], ["Ga", 0.5, 0.8333, 0.1739], ["Ga", 0.5, 0.3333, 0.1739], ["Ga", 0.6667, 0.6667, 0.1739], ["Ga", 0.8333, 1.0, 0.1739], ["Ga", 0.6667, 0.1667, 0.1739], ["Ga", 0.8333, 0.5, 0.1739], ["Ga", 0.0, 0.8333, 0.1739], ["Ga", 1.0, 0.3333, 0.1739], ["N", 0.0, 0.5, 0.1882], ["N", 0.1667, 0.8333, 0.1882], ["N", 0.0, 0.0, 0.1882], ["N", 0.1667, 0.3333, 0.1882], ["N", 0.3333, 0.6667, 0.1882], ["N", 0.3333, 0.1667, 0.1882], ["N", 0.5, 0.5, 0.1882], ["N", 0.6667, 0.8333, 0.1882], ["N", 0.5, 0.0, 0.1882], ["N", 0.6667, 0.3333, 0.1882], ["N", 0.8333, 0.6667, 0.1882], ["N", 0.8333, 0.1667, 0.1882], ["Ga", 0.0, 0.5, 0.2319], ["Ga", 0.1667, 0.8333, 0.2319], ["Ga", 0.0, 0.0, 0.2319], ["Ga", 0.1667, 0.3333, 0.2319], ["Ga", 0.3333, 0.6667, 0.2319], ["Ga", 0.3333, 0.1667, 0.2319], ["Ga", 0.5, 0.5, 0.2319], ["Ga", 0.6667, 0.8333, 0.2319], ["Ga", 0.5, 0.0, 0.2319], ["Ga", 0.6667, 0.3333, 0.2319], ["Ga", 0.8333, 0.6667, 0.2319], ["Ga", 0.8333, 0.1667, 0.2319], ["N", 0.1667, 0.6667, 0.2461], ["N", 0.3333, 1.0, 0.2461], ["N", 0.1667, 0.1667, 0.2461], ["N", 0.3333, 0.5, 0.2461], ["N", 0.5, 0.8333, 0.2461], ["N", 0.5, 0.3333, 0.2461], ["N", 0.6667, 0.6667, 0.2461], ["N", 0.8333, 1.0, 0.2461], ["N", 0.6667, 0.1667, 0.2461], ["N", 0.8333, 0.5, 0.2461], ["N", 0.0, 0.8333, 0.2461], ["N", 1.0, 0.3333, 0.2461], ["H", 0.3333, 1.0, 0.2689], ["H", 0.1667, 0.1667, 0.2689], ["H", 0.3333, 0.5, 0.2689], ["H", 0.5, 0.8333, 0.2689], ["H", 0.6667, 0.6667, 0.2689], ["H", 0.6667, 0.1667, 0.2689], ["H", 0.8333, 0.5, 0.2689], ["H", 0.0, 0.8333, 0.2689], ["H", 1.0, 0.3333, 0.2689], ["N", 0.2222, 0.6165, 0.8999], ["Y", 0.8466, 0.9711, 0.6934], ["Y", 0.1595, 0.9775, 0.6909], ["N", 0.9815, 0.2915, 0.8947], ["O", 0.6843, 0.5008, 0.9042], ["Hf", 0.697, 0.2861, 0.8244], ["O", 0.3588, 0.9344, 0.7861], ["N", 0.1837, 0.4715, 0.8479], ["O", 0.7881, 0.6671, 0.7824], ["O", 0.5282, 0.0312, 0.9611], ["Y", 0.17, 0.6671, 0.6856], ["O", 0.685, 0.0895, 0.7914], ["Hf", 0.0528, 0.9585, 0.8122], ["O", 0.1565, 0.2692, 0.7224], ["O", 0.6478, 0.3457, 0.963], ["O", 0.0109, 0.0022, 0.6652], ["N", 0.3806, 0.4595, 0.8938], ["O", 0.6606, 0.8062, 0.6714], ["Y", 0.1567, 0.266, 0.8673], ["N", 0.4285, 0.2128, 0.896], ["N", 0.989, 0.4829, 0.6685], ["O", 0.858, 0.8227, 0.9029], ["O", 0.4407, 0.542, 0.7212], ["O", 0.7836, 0.0319, 0.8609], ["N", 0.8917, 0.9519, 0.7834], ["Hf", 0.9046, 0.7571, 0.7453], ["O", 0.0723, 0.8151, 0.7821], ["Hf", 0.6518, 0.6313, 0.6952], ["O", 0.3356, 0.7452, 0.957], ["Y", 0.4936, 0.8288, 0.6952], ["Hf", 0.7467, 0.8349, 0.8673], ["Y", 0.0612, 0.431, 0.8049], ["Hf", 0.3828, 0.121, 0.7603], ["O", 0.5017, 0.7799, 0.775], ["N", 0.5064, 0.0108, 0.6724], ["O", 0.9994, 0.5313, 0.9579], ["O", 0.1913, 0.6467, 0.786], ["O", 0.4788, 0.494, 0.9592], ["Hf", 0.3591, 0.6189, 0.8721], ["O", 0.0054, 0.9583, 0.7267], ["O", 0.0202, 0.6031, 0.8397], ["O", 0.8455, 0.1405, 0.6673], ["Y", 0.6548, 0.4539, 0.767], ["N", 0.3679, 0.7964, 0.843], ["Hf", 0.3692, 0.5878, 0.7578], ["Y", 0.3187, 0.3181, 0.9338], ["O", 0.3, 0.6975, 0.7297], ["O", 0.9843, 0.9964, 0.9594], ["O", 0.6292, 0.631, 0.8623], ["O", 0.6343, 0.8116, 0.9595], ["Y", 0.8292, 0.6008, 0.8625], ["O", 0.7973, 0.3728, 0.784], ["O", 0.0504, 0.718, 0.725], ["Hf", 0.1925, 0.7664, 0.8231], ["Y", 0.6282, 0.644, 0.9279], ["Hf", 0.7767, 0.1882, 0.8851], ["O", 0.1506, 0.3214, 0.9599], ["O", 0.6661, 0.8639, 0.8208], ["Y", 0.9691, 0.1683, 0.9358], ["O", 0.5875, 0.1598, 0.7374], ["O", 0.5481, 0.0955, 0.8406], ["O", 0.8989, 0.8249, 0.8419], ["Hf", 0.3505, 0.3317, 0.7982], ["O", 0.5009, 0.262, 0.7915], ["N", 0.3517, 0.6776, 0.6677], ["N", 0.2031, 0.8904, 0.9039], ["N", 0.7528, 0.5632, 0.7258], ["O", 0.1159, 0.124, 0.9097], ["O", 0.7509, 0.0488, 0.922], ["O", 0.2352, 0.419, 0.7811], ["O", 0.511, 0.021, 0.9024], ["Hf", 0.5018, 0.4, 0.8702], ["O", 0.6552, 0.4371, 0.8344], ["Hf", 0.7825, 0.2202, 0.7529], ["O", 0.7312, 0.2779, 0.9206], ["O", 0.5612, 0.7777, 0.8977], ["Hf", 0.3595, 0.0193, 0.8756], ["Hf", 0.6867, 0.7755, 0.7817], ["O", 0.4296, 0.275, 0.73], ["Hf", 0.8123, 0.4829, 0.9353], ["N", 0.2102, 0.13, 0.779], ["Hf", 0.5254, 0.1803, 0.9338], ["Hf", 0.2132, 0.79, 0.7541], ["Hf", 0.1642, 0.7115, 0.9306], ["Hf", 0.3338, 0.3471, 0.695], ["O", 0.7989, 0.6395, 0.9577], ["O", 0.1619, 0.8292, 0.6635], ["O", 0.2051, 0.9463, 0.8381], ["Hf", 0.8307, 0.4911, 0.6909], ["O", 0.5004, 0.4853, 0.6686], ["O", 0.5098, 0.5398, 0.7817], ["N", 0.8126, 0.6499, 0.6699], ["O", 0.3034, 0.9692, 0.7279], ["O", 0.6669, 0.3291, 0.6707], ["Y", 0.0005, 0.3071, 0.6925], ["Hf", 0.8466, 0.0783, 0.8154], ["Hf", 0.0511, 0.9239, 0.9242], ["O", 0.1902, 0.3444, 0.6668], ["O", 0.8663, 0.1204, 0.7284], ["Hf", 0.0423, 0.1291, 0.7546], ["O", 0.797, 0.3705, 0.8663], ["N", 0.3443, 0.3073, 0.8402], ["Hf", 0.5094, 0.9231, 0.8119], ["N", 0.3433, 0.1793, 0.6736], ["O", 0.8802, 0.3763, 0.7235], ["O", 0.1121, 0.833, 0.9592], ["O", 0.8753, 0.2639, 0.8313], ["O", 0.3605, 0.1705, 0.9593], ["Hf", 0.0421, 0.4843, 0.8766], ["O", 0.9665, 0.5982, 0.9037], ["Hf", 0.5117, 0.1688, 0.6934], ["O", 0.0377, 0.1169, 0.8313], ["O", 0.9585, 0.2286, 0.7794], ["O", 0.7223, 0.7875, 0.7331], ["Hf", 0.5557, 0.9, 0.9319]]}, "structure_after_r2scan": {"lattice_angstrom": [[9.567, 5.524, 0.0], [-9.567, 5.524, 0.0], [0.0, 0.0, 44.807]], "sites_fractional": [["Ga", 0.0009, 0.4952, 0.6258], ["Ga", 0.1686, 0.8309, 0.6223], ["Ga", 0.0041, 0.9982, 0.6242], ["Ga", 0.1731, 0.3329, 0.6248], ["Ga", 0.3377, 0.6647, 0.6266], ["Ga", 0.3359, 0.1651, 0.629], ["Ga", 0.5022, 0.4966, 0.626], ["Ga", 0.6655, 0.8264, 0.6262], ["Ga", 0.501, 0.9976, 0.6294], ["Ga", 0.6691, 0.3304, 0.6256], ["Ga", 0.8357, 0.6652, 0.628], ["Ga", 0.8354, 0.1609, 0.6262], ["N", 0.1681, 0.6619, 0.611], ["N", 0.338, 0.0015, 0.6121], ["N", 0.1721, 0.1655, 0.6116], ["N", 0.3388, 0.499, 0.6112], ["N", 0.5049, 0.8352, 0.6122], ["N", 0.5021, 0.3298, 0.6126], ["N", 0.6675, 0.6632, 0.6122], ["N", 0.8326, 0.9929, 0.612], ["N", 0.6694, 0.1642, 0.6129], ["N", 0.8337, 0.4973, 0.612], ["N", 0.9989, 0.8291, 0.6108], ["N", 0.0026, 0.3284, 0.6118], ["Ga", 0.167, 0.6654, 0.568], ["Ga", 0.3352, 0.0016, 0.5687], ["Ga", 0.1683, 0.1669, 0.5683], ["Ga", 0.3343, 0.5004, 0.5682], ["Ga", 0.5008, 0.8344, 0.5688], ["Ga", 0.4998, 0.3325, 0.5687], ["Ga", 0.6668, 0.6664, 0.5686], ["Ga", 0.8326, 0.9987, 0.5683], ["Ga", 0.6665, 0.1658, 0.569], ["Ga", 0.8334, 0.5001, 0.5686], ["Ga", 0.9989, 0.8321, 0.5679], ["Ga", 0.0003, 0.3327, 0.5684], ["N", 0.0, 0.5, 0.5539], ["N", 0.1667, 0.8333, 0.5539], ["N", 0.0, 0.0, 0.5539], ["N", 0.1667, 0.3333, 0.5539], ["N", 0.3333, 0.6667, 0.5539], ["N", 0.3333, 0.1667, 0.5539], ["N", 0.5, 0.5, 0.5539], ["N", 0.6667, 0.8333, 0.5539], ["N", 0.5, 0.0, 0.5539], ["N", 0.6667, 0.3333, 0.5539], ["N", 0.8333, 0.6667, 0.5539], ["N", 0.8333, 0.1667, 0.5539], ["Ga", 0.0, 0.5, 0.5103], ["Ga", 0.1667, 0.8333, 0.5103], ["Ga", 0.0, 0.0, 0.5103], ["Ga", 0.1667, 0.3333, 0.5103], ["Ga", 0.3333, 0.6667, 0.5103], ["Ga", 0.3333, 0.1667, 0.5103], ["Ga", 0.5, 0.5, 0.5103], ["Ga", 0.6667, 0.8333, 0.5103], ["Ga", 0.5, 0.0, 0.5103], ["Ga", 0.6667, 0.3333, 0.5103], ["Ga", 0.8333, 0.6667, 0.5103], ["Ga", 0.8333, 0.1667, 0.5103], ["N", 0.1667, 0.6667, 0.496], ["N", 0.3333, 1.0, 0.496], ["N", 0.1667, 0.1667, 0.496], ["N", 0.3333, 0.5, 0.496], ["N", 0.5, 0.8333, 0.496], ["N", 0.5, 0.3333, 0.496], ["N", 0.6667, 0.6667, 0.496], ["N", 0.8333, 1.0, 0.496], ["N", 0.6667, 0.1667, 0.496], ["N", 0.8333, 0.5, 0.496], ["N", 0.0, 0.8333, 0.496], ["N", 1.0, 0.3333, 0.496], ["Ga", 0.1667, 0.6667, 0.4523], ["Ga", 0.3333, 1.0, 0.4523], ["Ga", 0.1667, 0.1667, 0.4523], ["Ga", 0.3333, 0.5, 0.4523], ["Ga", 0.5, 0.8333, 0.4523], ["Ga", 0.5, 0.3333, 0.4523], ["Ga", 0.6667, 0.6667, 0.4523], ["Ga", 0.8333, 1.0, 0.4523], ["Ga", 0.6667, 0.1667, 0.4523], ["Ga", 0.8333, 0.5, 0.4523], ["Ga", 0.0, 0.8333, 0.4523], ["Ga", 1.0, 0.3333, 0.4523], ["N", 0.0, 0.5, 0.438], ["N", 0.1667, 0.8333, 0.438], ["N", 0.0, 0.0, 0.438], ["N", 0.1667, 0.3333, 0.438], ["N", 0.3333, 0.6667, 0.438], ["N", 0.3333, 0.1667, 0.438], ["N", 0.5, 0.5, 0.438], ["N", 0.6667, 0.8333, 0.438], ["N", 0.5, 0.0, 0.438], ["N", 0.6667, 0.3333, 0.438], ["N", 0.8333, 0.6667, 0.438], ["N", 0.8333, 0.1667, 0.438], ["Ga", 0.0, 0.5, 0.3943], ["Ga", 0.1667, 0.8333, 0.3943], ["Ga", 0.0, 0.0, 0.3943], ["Ga", 0.1667, 0.3333, 0.3943], ["Ga", 0.3333, 0.6667, 0.3943], ["Ga", 0.3333, 0.1667, 0.3943], ["Ga", 0.5, 0.5, 0.3943], ["Ga", 0.6667, 0.8333, 0.3943], ["Ga", 0.5, 0.0, 0.3943], ["Ga", 0.6667, 0.3333, 0.3943], ["Ga", 0.8333, 0.6667, 0.3943], ["Ga", 0.8333, 0.1667, 0.3943], ["N", 0.1667, 0.6667, 0.38], ["N", 0.3333, 1.0, 0.38], ["N", 0.1667, 0.1667, 0.38], ["N", 0.3333, 0.5, 0.38], ["N", 0.5, 0.8333, 0.38], ["N", 0.5, 0.3333, 0.38], ["N", 0.6667, 0.6667, 0.38], ["N", 0.8333, 1.0, 0.38], ["N", 0.6667, 0.1667, 0.38], ["N", 0.8333, 0.5, 0.38], ["N", 0.0, 0.8333, 0.38], ["N", 1.0, 0.3333, 0.38], ["H", 0.3333, 1.0, 0.3573], ["H", 0.1667, 0.1667, 0.3573], ["H", 0.3333, 0.5, 0.3573], ["H", 0.5, 0.8333, 0.3573], ["H", 0.6667, 0.6667, 0.3573], ["H", 0.6667, 0.1667, 0.3573], ["H", 0.8333, 0.5, 0.3573], ["H", 0.0, 0.8333, 0.3573], ["H", 1.0, 0.3333, 0.3573], ["Ga", 0.0007, 0.5075, 0.9989], ["Ga", 0.1582, 0.8355, 0.9988], ["Ga", 0.0003, 0.0004, 0.9998], ["Ga", 0.1685, 0.3372, 1.0], ["Ga", 0.3338, 0.6793, 0.9962], ["Ga", 0.3358, 0.1679, 0.9996], ["Ga", 0.4969, 0.5022, 0.9993], ["Ga", 0.6622, 0.8306, 0.9996], ["Ga", 0.4974, 0.0011, 0.001], ["Ga", 0.6623, 0.34, 0.0028], ["Ga", 0.8292, 0.6669, 0.9982], ["Ga", 0.8287, 0.1691, 0.0091], ["N", 0.1663, 0.672, 0.0134], ["N", 0.3292, 0.9984, 0.0139], ["N", 0.1674, 0.168, 0.014], ["N", 0.3313, 0.5094, 0.0129], ["N", 0.5, 0.8367, 0.0144], ["N", 0.4946, 0.3363, 0.0158], ["N", 0.6648, 0.6672, 0.0142], ["N", 0.8308, 0.0011, 0.0138], ["N", 0.6627, 0.1707, 0.0157], ["N", 0.8341, 0.5038, 0.0146], ["N", 0.9927, 0.8326, 0.0146], ["N", 0.9989, 0.3376, 0.0137], ["Ga", 0.1678, 0.6682, 0.057], ["Ga", 0.3318, 0.9994, 0.0575], ["Ga", 0.1674, 0.1667, 0.0575], ["Ga", 0.334, 0.5027, 0.0568], ["Ga", 0.4992, 0.8326, 0.0576], ["Ga", 0.4982, 0.3339, 0.0584], ["Ga", 0.6667, 0.6659, 0.0575], ["Ga", 0.833, 0.9973, 0.0585], ["Ga", 0.6638, 0.1669, 0.0594], ["Ga", 0.8343, 0.5017, 0.0578], ["Ga", 0.9988, 0.8322, 0.0577], ["Ga", 0.0026, 0.3368, 0.0585], ["N", 0.0, 0.5, 0.0722], ["N", 0.1667, 0.8333, 0.0722], ["N", 0.0, 0.0, 0.0722], ["N", 0.1667, 0.3333, 0.0722], ["N", 0.3333, 0.6667, 0.0722], ["N", 0.3333, 0.1667, 0.0722], ["N", 0.5, 0.5, 0.0722], ["N", 0.6667, 0.8333, 0.0722], ["N", 0.5, 0.0, 0.0722], ["N", 0.6667, 0.3333, 0.0722], ["N", 0.8333, 0.6667, 0.0722], ["N", 0.8333, 0.1667, 0.0722], ["Ga", 0.0, 0.5, 0.1159], ["Ga", 0.1667, 0.8333, 0.1159], ["Ga", 0.0, 0.0, 0.1159], ["Ga", 0.1667, 0.3333, 0.1159], ["Ga", 0.3333, 0.6667, 0.1159], ["Ga", 0.3333, 0.1667, 0.1159], ["Ga", 0.5, 0.5, 0.1159], ["Ga", 0.6667, 0.8333, 0.1159], ["Ga", 0.5, 0.0, 0.1159], ["Ga", 0.6667, 0.3333, 0.1159], ["Ga", 0.8333, 0.6667, 0.1159], ["Ga", 0.8333, 0.1667, 0.1159], ["N", 0.1667, 0.6667, 0.1302], ["N", 0.3333, 1.0, 0.1302], ["N", 0.1667, 0.1667, 0.1302], ["N", 0.3333, 0.5, 0.1302], ["N", 0.5, 0.8333, 0.1302], ["N", 0.5, 0.3333, 0.1302], ["N", 0.6667, 0.6667, 0.1302], ["N", 0.8333, 1.0, 0.1302], ["N", 0.6667, 0.1667, 0.1302], ["N", 0.8333, 0.5, 0.1302], ["N", 0.0, 0.8333, 0.1302], ["N", 1.0, 0.3333, 0.1302], ["Ga", 0.1667, 0.6667, 0.1739], ["Ga", 0.3333, 1.0, 0.1739], ["Ga", 0.1667, 0.1667, 0.1739], ["Ga", 0.3333, 0.5, 0.1739], ["Ga", 0.5, 0.8333, 0.1739], ["Ga", 0.5, 0.3333, 0.1739], ["Ga", 0.6667, 0.6667, 0.1739], ["Ga", 0.8333, 1.0, 0.1739], ["Ga", 0.6667, 0.1667, 0.1739], ["Ga", 0.8333, 0.5, 0.1739], ["Ga", 0.0, 0.8333, 0.1739], ["Ga", 1.0, 0.3333, 0.1739], ["N", 0.0, 0.5, 0.1882], ["N", 0.1667, 0.8333, 0.1882], ["N", 0.0, 0.0, 0.1882], ["N", 0.1667, 0.3333, 0.1882], ["N", 0.3333, 0.6667, 0.1882], ["N", 0.3333, 0.1667, 0.1882], ["N", 0.5, 0.5, 0.1882], ["N", 0.6667, 0.8333, 0.1882], ["N", 0.5, 0.0, 0.1882], ["N", 0.6667, 0.3333, 0.1882], ["N", 0.8333, 0.6667, 0.1882], ["N", 0.8333, 0.1667, 0.1882], ["Ga", 0.0, 0.5, 0.2319], ["Ga", 0.1667, 0.8333, 0.2319], ["Ga", 0.0, 0.0, 0.2319], ["Ga", 0.1667, 0.3333, 0.2319], ["Ga", 0.3333, 0.6667, 0.2319], ["Ga", 0.3333, 0.1667, 0.2319], ["Ga", 0.5, 0.5, 0.2319], ["Ga", 0.6667, 0.8333, 0.2319], ["Ga", 0.5, 0.0, 0.2319], ["Ga", 0.6667, 0.3333, 0.2319], ["Ga", 0.8333, 0.6667, 0.2319], ["Ga", 0.8333, 0.1667, 0.2319], ["N", 0.1667, 0.6667, 0.2461], ["N", 0.3333, 1.0, 0.2461], ["N", 0.1667, 0.1667, 0.2461], ["N", 0.3333, 0.5, 0.2461], ["N", 0.5, 0.8333, 0.2461], ["N", 0.5, 0.3333, 0.2461], ["N", 0.6667, 0.6667, 0.2461], ["N", 0.8333, 1.0, 0.2461], ["N", 0.6667, 0.1667, 0.2461], ["N", 0.8333, 0.5, 0.2461], ["N", 0.0, 0.8333, 0.2461], ["N", 1.0, 0.3333, 0.2461], ["H", 0.3333, 1.0, 0.2689], ["H", 0.1667, 0.1667, 0.2689], ["H", 0.3333, 0.5, 0.2689], ["H", 0.5, 0.8333, 0.2689], ["H", 0.6667, 0.6667, 0.2689], ["H", 0.6667, 0.1667, 0.2689], ["H", 0.8333, 0.5, 0.2689], ["H", 0.0, 0.8333, 0.2689], ["H", 1.0, 0.3333, 0.2689], ["N", 0.2286, 0.6168, 0.899], ["Y", 0.8509, 0.9734, 0.6935], ["Y", 0.1631, 0.9764, 0.6913], ["N", 0.9873, 0.2889, 0.8941], ["O", 0.6929, 0.5006, 0.9037], ["Hf", 0.7106, 0.2892, 0.8243], ["O", 0.3735, 0.9428, 0.785], ["N", 0.1922, 0.4725, 0.8475], ["O", 0.8015, 0.6748, 0.7826], ["O", 0.5318, 0.0278, 0.9607], ["Y", 0.1682, 0.6667, 0.6864], ["O", 0.6962, 0.0973, 0.7915], ["Hf", 0.0657, 0.9647, 0.8118], ["O", 0.1669, 0.2779, 0.7222], ["O", 0.6512, 0.3464, 0.9626], ["O", 0.0135, 0.999, 0.6651], ["N", 0.3928, 0.462, 0.8934], ["O", 0.6649, 0.8063, 0.671], ["Y", 0.166, 0.2666, 0.8669], ["N", 0.4385, 0.2138, 0.8957], ["N", 0.991, 0.4822, 0.668], ["O", 0.8669, 0.8219, 0.9022], ["O", 0.4505, 0.5488, 0.7207], ["O", 0.7946, 0.0349, 0.8605], ["N", 0.903, 0.9573, 0.7826], ["Hf", 0.9177, 0.7662, 0.7456], ["O", 0.0854, 0.8212, 0.782], ["Hf", 0.6583, 0.6335, 0.6959], ["O", 0.3396, 0.7416, 0.9566], ["Y", 0.4926, 0.8225, 0.6945], ["Hf", 0.7563, 0.8371, 0.8667], ["Y", 0.0709, 0.436, 0.8042], ["Hf", 0.3945, 0.127, 0.7597], ["O", 0.5131, 0.7866, 0.7739], ["N", 0.5084, 0.0072, 0.6718], ["O", 0.0035, 0.5277, 0.9578], ["O", 0.2042, 0.6537, 0.7858], ["O", 0.4846, 0.4948, 0.9588], ["Hf", 0.367, 0.6204, 0.8719], ["O", 0.0135, 0.9659, 0.7263], ["O", 0.0277, 0.6033, 0.8391], ["O", 0.8526, 0.1432, 0.6669], ["Y", 0.6719, 0.4626, 0.7681], ["N", 0.3774, 0.801, 0.8424], ["Hf", 0.3795, 0.5922, 0.7578], ["Y", 0.3254, 0.3194, 0.9332], ["O", 0.3062, 0.6982, 0.7295], ["O", 0.9889, 0.9955, 0.9592], ["O", 0.6408, 0.6331, 0.8617], ["O", 0.64, 0.8112, 0.959], ["Y", 0.8397, 0.6049, 0.8625], ["O", 0.8124, 0.3795, 0.7841], ["O", 0.0667, 0.736, 0.7245], ["Hf", 0.1999, 0.7678, 0.8231], ["Y", 0.6347, 0.6433, 0.9271], ["Hf", 0.7803, 0.1856, 0.8852], ["O", 0.1566, 0.3208, 0.9597], ["O", 0.6762, 0.8679, 0.8202], ["Y", 0.9757, 0.168, 0.9351], ["O", 0.6017, 0.1704, 0.7367], ["O", 0.5602, 0.0997, 0.8404], ["O", 0.9098, 0.831, 0.8414], ["Hf", 0.3612, 0.3361, 0.798], ["O", 0.5114, 0.2696, 0.7904], ["N", 0.3475, 0.6726, 0.6675], ["N", 0.2118, 0.8914, 0.9037], ["N", 0.7654, 0.5692, 0.7259], ["O", 0.1231, 0.1238, 0.9093], ["O", 0.7576, 0.047, 0.9221], ["O", 0.245, 0.4227, 0.7806], ["O", 0.5225, 0.0234, 0.9016], ["Hf", 0.5114, 0.4004, 0.8696], ["O", 0.669, 0.4411, 0.8337], ["Hf", 0.7948, 0.227, 0.7527], ["O", 0.7391, 0.2769, 0.9213], ["O", 0.5679, 0.7779, 0.8969], ["Hf", 0.3674, 0.0201, 0.8751], ["Hf", 0.6975, 0.781, 0.7812], ["O", 0.4339, 0.2745, 0.7282], ["Hf", 0.8187, 0.4818, 0.9348], ["N", 0.2212, 0.135, 0.7783], ["Hf", 0.5313, 0.1797, 0.9336], ["Hf", 0.2279, 0.7987, 0.7539], ["Hf", 0.1696, 0.7096, 0.9297], ["Hf", 0.3412, 0.3483, 0.6945], ["O", 0.8038, 0.6383, 0.9574], ["O", 0.1633, 0.8284, 0.6631], ["O", 0.2162, 0.9498, 0.8378], ["Hf", 0.8304, 0.4855, 0.6908], ["O", 0.5075, 0.4876, 0.6683], ["O", 0.5209, 0.5455, 0.781], ["N", 0.8161, 0.6467, 0.6698], ["O", 0.3208, 0.9768, 0.7266], ["O", 0.6671, 0.3243, 0.6701], ["Y", 0.0092, 0.3096, 0.6922], ["Hf", 0.8584, 0.0836, 0.8151], ["Hf", 0.0591, 0.9245, 0.924], ["O", 0.1953, 0.3401, 0.666], ["O", 0.876, 0.1267, 0.7278], ["Hf", 0.0536, 0.1365, 0.7543], ["O", 0.8056, 0.3707, 0.8668], ["N", 0.3543, 0.306, 0.8398], ["Hf", 0.5202, 0.9272, 0.8113], ["N", 0.3471, 0.1775, 0.6726], ["O", 0.8951, 0.3849, 0.7237], ["O", 0.1162, 0.831, 0.9587], ["O", 0.8893, 0.2708, 0.8311], ["O", 0.3646, 0.1693, 0.959], ["Hf", 0.0473, 0.4812, 0.8759], ["O", 0.9748, 0.5977, 0.9036], ["Hf", 0.5129, 0.1633, 0.6934], ["O", 0.0497, 0.1237, 0.8302], ["O", 0.9686, 0.2341, 0.7788], ["O", 0.7337, 0.7928, 0.7325], ["Hf", 0.5618, 0.8991, 0.9311]]}, "definitions": "The barrier for holes is the channel's valence edge less the insulator's, and that for electrons is the insulator's conduction edge less the channel's. By our own rule, the glass's valence edge passes over one filled level for every 20 anions, which in oxides usually puts it 0.2 to 0.7 eV under the highest, and with nitrogen can put it further. Its conduction edge passes over up to as many empty levels that are spread over fewer than ten atoms.", "run_times": ["r²SCAN and HSE06 on the channel's crystal (4 atoms): 11 s on 16 vCPUs (Intel Xeon).", "melt, quench and vibrations of the glass with PET-MAD, 6 runs (99 atoms): 637 to 1,018 s each on 4 vCPUs (Intel Xeon).", "r²SCAN relaxation of the glass in the DFT code, 6 runs (99 atoms): 242 to 584 s each on 16 vCPUs (Intel Xeon).", "levels of the glass in the DFT code, once with HSE06 and twice with dielectric-dependent PBE0, 6 runs (99 atoms): 622 to 1,097 s each on 16 vCPUs (Intel Xeon).", "melt and quench of the insulator on the channel with PET-MAD, 10 runs (283 atoms): 491 to 1,580 s each on 16 vCPUs (AMD EPYC, Intel Xeon).", "r²SCAN relaxation of the stack in the DFT code, 10 runs (373 atoms): 401 to 989 s each on 16 vCPUs (Intel Xeon)."]}